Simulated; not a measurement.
{"formula": "HfCrAl", "space_group": "Imma", "property": "relaxed structure and formation energy", "method": {"name": "r²SCAN", "program": "dft", "known_error": "On magnetic metals in our tests, it missed measured formation enthalpies by 0.08 eV per atom and volumes by 2% on average. Its competing phases and elements may have used any of our builds. Put on one zero, their energies agreed within 0.13 meV per atom in nine of ten, but about one magnetic run in fifty ended in another state."}, "notes": ["A learned potential took the relaxation's first steps, and DFT finished it. No distortion of lower symmetry was looked for, except any that an order of spins or orbitals brings, so the crystal may be unstable against one.", "The values with spin–orbit coupling rest on a further run, with no atom moved and the spins started along c. All the others leave it out.", "The hull is built from a list of measured and predicted phases of these elements, in the same method. Most of those were relaxed by a learned potential and then loosely by DFT, which in a few left the potential's cell as it was.", "In our tests the cohesive energies of 22 transition metals missed by 0.4 eV per atom on average, and a compound carries its elements' errors in proportion.", "The states at the Fermi level are averaged over about 0.1 eV.", "The formation energy is relative to hcp Hf, antiferromagnetic bcc Cr and fcc Al.", "r²SCAN puts the magnetic metals Cr, Fe and Co too low in energy beside many of their compounds, so one that has been made can seem unstable, most of all where that element is among its competing phases. In our tests, the formation energies of CoSb, Co₂P, Zr₂Co, HfCo₂, FeGe, FeSi and Cr₃Si lay about 0.1 to 0.2 eV per atom above measured ones, but those of Pt's alloys with Cr or Fe (CrPt₃, FePt, FePt₃ and Fe₃Pt) lay about as far below.", "r²SCAN can give a metal moments that are too large, or that the real one lacks, and can choose the wrong order.", "r²SCAN's large moments on Cr made several metals' volumes over 5% too large in our tests."], "caution": "Some of these results are doubtful; see the notes after them.", "values": {"formation_energy_eV_per_atom": -0.269, "energy_above_hull_meV_per_atom": 47, "cohesive_energy_eV_per_atom": 4.75, "band_gap_eV": 0.0, "states_at_fermi_level_per_eV_per_atom": 0.85, "unenhanced_sommerfeld_coefficient_mJ_per_K2_per_mol_of_atoms": 2.0, "density_g_per_cm3": 8.4, "volume_Å3_per_atom": 16.97, "magnetic_order": "antiferromagnetic", "kind_of_order_is_decided_in_this_method": true, "net_moment_μB_per_formula_unit": 0.0, "formation_energy_with_spin_orbit_eV_per_atom": -0.271, "band_gap_with_spin_orbit_eV": 0.0, "states_at_fermi_level_with_spin_orbit_per_eV_per_atom": 0.83, "dimensions_of_bonding": 3, "is_polar": false, "nearest_neighbours_Å": {"Cr–Cr": 2.59, "Cr–Al": 2.62, "Hf–Cr": 3.04}, "neighbours": {"Hf": "6 Cr (2 at 3.04 and 4 at 3.10 Å), 6 Al (4 at 3.05 and 2 at 3.10 Å) and 4 Hf (2 at 3.20 and 2 at 3.22 Å)", "Cr": "2 Cr at 2.59 Å, 4 Al at 2.62 Å and 6 Hf (2 at 3.04 and 4 at 3.10 Å) [icosahedron]", "Al": "4 Cr at 2.62 Å, 2 Al at 2.65 Å and 6 Hf (4 at 3.05 and 2 at 3.10 Å) [icosahedron]"}, "lowest_mixture_of_other_formulas": [{"formula": "Hf6Al7", "space_group": "R-3m", "share_of_atoms": 0.433, "formation_energy_eV_per_atom": -0.489, "structure_is_from": "Alexandria"}, {"formula": "Cr", "share_of_atoms": 0.333}, {"formula": "Hf4Al3", "space_group": "P6/mmm", "share_of_atoms": 0.233, "formation_energy_eV_per_atom": -0.446, "structure_is_from": "the Materials Project"}], "energy_above_that_mixture_meV_per_atom": 47}, "structure": {"cell": {"a": 5.187, "b": 5.304, "c": 7.4}, "sites": [["Hf", "4e", 0, 0.25, 0.6215], ["Cr", "4c", 0.25, 0.25, 0.25], ["Al", "4a", 0, 0, 0]], "relaxed_in": "r²SCAN", "before_relaxation": {"source": "a calculated one from the Alexandria database", "space_group": "Imma", "cell": {"a": 5.078, "b": 5.247, "c": 7.238}, "sites": [["Hf", "4e", 0, 0.25, 0.6157], ["Cr", "4c", 0.25, 0.25, 0.25], ["Al", "4a", 0, 0, 0]]}}, "notes_on_the_results": {"notes": ["Another structure of this formula, one from the Materials Project in space group Amm2, lies 17 meV per atom above the crystal.", "In its magnetic order, a distortion strains the crystal by up to 0.6% and shifts atoms by up to 0.01 Å, which is averaged out in the structure that is given."]}, "run_times": {"relaxation_and_ground_state": ["The learned potential PET-OMat, first guess at the structure, which DFT may not use (6 atoms): 11 s on 4 vCPUs (AMD EPYC).", "r²SCAN single point, 14 runs: from 8 s (6 atoms, 7×7×7 k-mesh, light settings) to 55 s (12 atoms, 150 k-points, spin-polarised, light settings) on 4 vCPUs, summing to 5.9 min.", "r²SCAN single point, 16 runs (spin-polarised): from 9 s (12 atoms, 192 k-points, light settings) to 28 s (24 atoms, 96 k-points, light settings) on 16 vCPUs, summing to 4.4 min.", "r²SCAN relaxation, 7 runs (spin-polarised): from 11 s (6 atoms, 7×7×7 k-mesh, 6 steps) to 3.2 min (24 atoms, 108 k-points, 11 steps) on 16 vCPUs, summing to 7.2 min.", "r²SCAN single point, 4 runs (6 atoms, spin-polarised, light settings): from 19 s to 46 s (both of those: 300 k-points) on 4 vCPUs, summing to 1.9 min.", "r²SCAN single point with band energies (12 atoms, 480 k-points, bands at 298 k-points, spin-polarised): 38 s on 16 vCPUs (AMD EPYC).", "r²SCAN single point with density of states (12 atoms, 98 k-points, 784-point k-mesh for the density of states, spin-polarised): 20 s on 16 vCPUs (AMD EPYC).", "r²SCAN+SOC single point with density of states (12 atoms, 98 k-points, 784-point k-mesh for the density of states): 2.5 min on 16 vCPUs (Intel Xeon).", "Together these used 4.6 vCPU-hours."]}}